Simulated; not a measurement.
{"formula": "V5Al2H2", "space_group": "C2/m", "property": "electric field gradients and quadrupole couplings", "method": {"name": "r²SCAN", "program": "dft", "known_error": "In our tests on 74 crystals, none a known magnet or with a U, 83 quadrupole couplings lay typically 10% from the measured ones, but small ones can be far off, and in four salts with nearly degenerate d orbitals Fe's Mössbauer splittings were mostly 1.6 to 3 times too large."}, "notes": ["The gradients are for atoms at rest. Vzz is the tensor's principal value of largest size. A coupling is the size of eQVzz/h, for the isotope's tabulated quadrupole moment Q (Stone, IAEA, INDC(NDS)-0833, 2021). A site's number counts its element's sites in the structure's order.", "The gradients are those of the magnetic state, whose order, uneven filling of the orbitals or slight distortion can give a site a gradient or an asymmetry that the structure's symmetry forbids. Where it makes a site's atoms differ, the largest is given. An NQR line leaves out the hyperfine field of that order, which would split it.", "Our tests had no ²H.", "The remaining notes are on the crystal's structure and ground state.", "r²SCAN can give a metal moments that are too large, or that the real one lacks, and can choose the wrong order."], "caution": "Some of these results are doubtful; see the notes after them.", "structure": {"cell": {"a": 9.348, "b": 3.171, "c": 7.069, "beta": 96.31}, "sites": [["V", "2a", 0, 0, 0], ["V", "4i", 0.1551, 0, 0.4268], ["V", "4i", 0.2999, 0, 0.848], ["Al", "4i", 0.429, 0, 0.2931], ["H", "4i", 0.1865, 0, 0.0365]], "relaxed_in": "r²SCAN", "starting_structure": "a calculated one from the Alexandria database"}, "values": {"sites": {"V1": {"Vzz_1e21_V_per_m2": -5.48, "asymmetry": 0.93, "isotope": "51V", "quadrupole_coupling_size_MHz": 6.89, "highest_NQR_line_MHz": 1.34}, "V2": {"Vzz_1e21_V_per_m2": 0.43, "asymmetry": 0.84, "isotope": "51V", "quadrupole_coupling_size_MHz": 0.545, "highest_NQR_line_MHz": 0.108}, "V3": {"Vzz_1e21_V_per_m2": 1.63, "asymmetry": 0.67, "isotope": "51V", "quadrupole_coupling_size_MHz": 2.05, "highest_NQR_line_MHz": 0.418}, "Al": {"Vzz_1e21_V_per_m2": -2.0, "asymmetry": 0.05, "Vzz_axis": "towards a neighbouring V", "isotope": "27Al", "quadrupole_coupling_size_MHz": 7.11, "highest_NQR_line_MHz": 2.13}, "H": {"Vzz_1e21_V_per_m2": -0.48, "asymmetry": 0.48, "isotope": "2H", "quadrupole_coupling_size_MHz": 0.033, "highest_NQR_line_MHz": 0.029}}}, "ground_state": {"method": "r²SCAN", "program": "dft", "energy_above_hull_meV_per_atom": 56, "magnetic_order": "antiferromagnetic"}, "notes_on_the_results": {"notes": ["By Löwdin's projections, Al's p orbital along the axis of Vzz holds 0.96 electrons, and the two across it 0.83 each on average. These counts move charge from anions to cations, so they compare only between sites with like neighbours, and to about 0.03 electron. In our tests an imbalance of under 0.2 electron followed the gradient poorly.", "At V1, V2, V3 and H, a coarser mesh of k-points may change the gradient by up to a quarter, or by 0.04 × 10²¹ V/m² where it is small.", "Where the asymmetry is near 1, Vzz's sign and axis say little."]}, "run_times": {"this_property": ["r²SCAN single point with electric field gradients, 2 runs (18 atoms, spin-polarised): 57 s (960 k-points) and 3.1 min (480 k-points) on 16 vCPUs.", "r²SCAN single point (18 atoms, 480 k-points, spin-polarised): 32 s on 16 vCPUs (AMD EPYC).", "Together these used 74 vCPU-minutes."]}}